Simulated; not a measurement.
{"formula": "Y4Te3S4", "space_group": "C2/m", "property": "Seebeck coefficient against doping and temperature", "of": {"carriers": "holes"}, "method": {"name": "Boltzmann equation at a constant relaxation time, on HSE06's bands with spin–orbit coupling, as our own script fitted them to its levels and r²SCAN's", "program": "The DFT code and BoltzTraP2 26.3.1", "known_error": "In our only tests with gaps over 1 eV in r²SCAN, on three oxides and TiCoSb, whose gaps reach 2.2 eV, it fell short of all 14 measured coefficients, typically by a third."}, "notes": ["BoltzTraP2 interpolated the bands from 604 k-points that symmetry leaves distinct, and misses further points near the edges by about 1 meV.", "Each mass is that of one parabolic band with as many holes and the same conductivity or Seebeck coefficient.", "The values without an axis are for grains of all orientations side by side. In so low a symmetry the axes are the conductivity's principal ones, which are found anew at each doping and temperature.", "While one sign of carrier conducts, the coefficient depends on how the relaxation time changes with energy, and not on its length. The second set of values has scattering in proportion to the density of states, which in doped crystals missed measurements by more, nearly always falling short, and sometimes had the wrong sign.", "The highest power factor is sought among the dopings of 10¹⁷ to 10²¹ per cm³ that give the coefficient the carriers' own sign, and leave the Fermi level within 0.5 eV of the gap.", "Doping only moves the Fermi level in the static crystal's bands, which is crude at 10²¹ per cm³. Phonon drag and polarons are left out, and whether the crystal can be so doped or so heated isn't calculated.", "The remaining notes are on the crystal's structure and ground state.", "The gap in r²SCAN+rVV10 is typically 20 to 30% too narrow, by our tests."], "structure": {"cell": {"a": 6.714, "b": 13.805, "c": 6.7, "beta": 103.14}, "sites": [["Y", "8j", 0.2397, 0.3392, 0.7442], ["Te", "2a", 0, 0, 0], ["Te", "4i", 0.3674, 0, 0.6345], ["S", "4g", 0, 0.2826, 0], ["S", "4h", 0, 0.2115, 0.5]], "relaxed_in": "r²SCAN+rVV10", "starting_structure": "a calculated one, made by putting other elements into a structure from the Materials Project or the Crystallography Open Database and relaxing it with the learned potential PET-OMat"}, "values": {"net_doping_per_cm3": [1e+18, 1e+19, 1e+20, 1e+21], "seebeck_coefficient_microvolt_per_K": {"300 K": [585, 388, 198, 58], "600 K": [671, 473, 277, 95], "900 K": [711, 513, 315, 121]}, "seebeck_coefficient_with_scattering_by_density_of_states_microvolt_per_K": {"300 K": [523, 326, 139, 0], "600 K": [611, 413, 217, 44], "900 K": [662, 463, 266, 79]}, "seebeck_coefficient_by_axis_microvolt_per_K": {"best conducting": {"300 K": [576, 378, 187, 33], "600 K": [652, 453, 257, 77], "900 K": [694, 496, 298, 112]}, "second": {"300 K": [603, 405, 215, 72], "600 K": [688, 490, 294, 101], "900 K": [722, 524, 325, 120]}, "third": {"300 K": [584, 387, 203, 128], "600 K": [716, 518, 325, 146], "900 K": [752, 553, 356, 156]}}, "conductivity_over_relaxation_time_1e18_per_ohm_m_s": {"300 K": [0.034, 0.34, 3.2, 20], "600 K": [0.023, 0.23, 2.2, 16], "900 K": [0.016, 0.16, 1.6, 12]}, "conductivity_over_relaxation_time_by_axis_1e18_per_ohm_m_s": {"best conducting": {"300 K": [0.063, 0.62, 5.8, 29], "600 K": [0.037, 0.37, 3.5, 21], "900 K": [0.024, 0.24, 2.3, 16]}, "second": {"300 K": [0.033, 0.33, 3.3, 25], "600 K": [0.026, 0.26, 2.5, 20], "900 K": [0.019, 0.19, 1.9, 15]}, "third": {"300 K": [0.0073, 0.073, 0.67, 5.9], "600 K": [0.006, 0.06, 0.59, 5.6], "900 K": [0.0052, 0.052, 0.52, 4.7]}}, "fermi_level_below_the_valence_band_top_eV": {"300 K": [-0.11, -0.05, 0.02, 0.13], "600 K": [-0.29, -0.17, -0.05, 0.1], "900 K": [-0.5, -0.32, -0.14, 0.07]}, "conductivity_mass_in_electron_masses": {"300 K": [0.82, 0.82, 0.87, 1.4], "600 K": [1.2, 1.2, 1.3, 1.8], "900 K": [1.7, 1.7, 1.8, 2.4]}, "seebeck_mass_in_electron_masses": {"300 K": [2.0, 2.0, 2.0, 2.0], "600 K": [2.0, 2.0, 2.0, 1.7], "900 K": [1.8, 1.8, 1.8, 1.5]}, "highest_power_factor_over_relaxation_time_1e10_W_per_m_K2_s": {"300 K": 13, "600 K": 21, "900 K": 22}, "doping_at_that_power_factor_per_cm3": {"300 K": 2e+20, "600 K": 3e+20, "900 K": 4e+20}, "seebeck_coefficient_at_that_power_factor_microvolt_per_K": {"300 K": 160, "600 K": 183, "900 K": 192}, "gap_of_these_bands_eV": 2.01}, "ground_state": {"method": "r²SCAN+rVV10", "program": "dft", "energy_above_hull_meV_per_atom": 0, "magnetic_order": "none"}, "notes_on_the_results": {"notes": ["The bands are r²SCAN's, corrected by a fit to HSE06's own levels at 38 k-points. Near the edges the fit misses a point that is left out of it by about 3 meV, on average.", "The bands have a gap of 2.01 eV, against a gap of 1.61 eV in r²SCAN with spin–orbit coupling.", "Within 0.3 eV of their top, the valence bands have maxima at a point near k = (0, 0.37, 0.5) (2 valleys), at the zone-boundary point k = (0.5, 0.5, 0) (2 valleys, 0.01 eV lower) and at a point near k = (0.43, 0, −0.48) (2 valleys, 0.12 eV lower). Here k is in the reciprocal axes of the conventional cell. Valleys with a barrier of under 15 meV between them count as one."]}, "run_times": {"this_property": ["r²SCAN single point, 2 runs (11 atoms): 6 s (36 k-points) and 21 s (135 k-points) on 4 vCPUs (AMD EPYC).", "r²SCAN single point with band energies (11 atoms, 36 k-points, bands at 80 k-points): 9 s on 16 vCPUs (AMD EPYC).", "r²SCAN single point with band energies (11 atoms, 36 k-points, bands at 36 k-points): 12 s on 4 vCPUs (AMD EPYC).", "r²SCAN+SOC single point with band energies, 11 runs (11 atoms, 36 k-points): from 7 s (bands at 7 k-points) to 86 s (bands at 125 k-points) on 16 vCPUs, summing to 6.6 min.", "Gaussian-process model of a hybrid's correction to the bands, 3 runs: 2 s each on 4 vCPUs (AMD EPYC), summing to 6 s.", "HSE06+SOC single point with band energies, 2 runs (11 atoms, 12 k-points, light settings): 2.6 min (bands at 18 k-points) and 3.4 min (bands at 14 k-points) on 16 vCPUs (Intel Xeon).", "BoltzTraP2, band interpolation and Boltzmann transport (11 atoms, 9 bands, 604 irreducible k-points): 25 s on 4 vCPUs (AMD EPYC).", "BoltzTraP2, band interpolation and search for valleys (11 atoms, 9 bands, 604 irreducible k-points): 18 s on 4 vCPUs (AMD EPYC).", "Together these used 3.5 vCPU-hours."]}}